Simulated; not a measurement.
{"material": "amorphous SiO₂/largely crystalline HfO₂ with an oxide layer of 50% Al and 50% Hg", "family": "dipole layers between amorphous silica and largely crystalline hafnia", "design": {"dopant": "Hg", "codopant": "Al", "share": 50}, "added_cations_1e14_per_cm2": {"Al": 3.63, "Hg": 3.63}, "method": "Learned potentials made this structure. NEP89 quenched the two films, and PET-MAD relaxed them, and then, with every mass set to 25 u, melted the middle of the stack at 5000 K, held it at 3200 K for 4.5 ps, cooled it to 1400 K in 9 ps and then to 100 K, and relaxed it. r²SCAN at 500 eV (PAW, Γ point, dipole correction) then relaxed it for up to 12 steps, towards 0.12 eV/Å. Atoms tagged 0 stayed where the potentials put them, and those tagged 2 moved as one body. The undoped stacks' and crystalline oxides' values were calculated beforehand in the DFT code, with the same PAW files. A threshold shift is the vacuum step of a blank, which is the same stack with a layer of HfO₂, less this stack's.", "check_against_measurements": "This method missed its check: for six elements, differences between mean shifts were 0.32 V off, where 0.25 was allowed and predicting no change gives 0.44. That supports a large change's direction, and not its size. The other quantities are unchecked. Measured with Al alone, in other stacks: +40 mV for each 10¹⁴/cm² (Suarez-Segovia et al., IEEE Electron Device Letters), and +0.12 V for 0.56 nm of its oxide (Zheng et al., IEEE Transactions on Electron Devices, 2022). No measured shift was compared for Hg.", "limits": "There is no silicon channel, gate metal or fixed charge, and the layer was put at the interface by hand. The potentials have no explicit long-range electrostatics. PET-MAD's energies favour large dipoles more than r²SCAN's do, so it probably exaggerates differences between layers. The slab's free faces can set its gap. The melt's height is fixed by an assumed volume for each oxide, which the added thickness mostly repeats.", "note": "This is one small glass. Its step scatters from glass to glass by 0.6 to 1.2 V, depending on the layer, so only the mean of many is a prediction. A state's shares are as the DFT code divides it among the atoms, and another division would give other shares.", "zero_of_the_shifts": "The blank only adds HfO₂ to HfO₂, which should shift nothing, yet its vacuum step lies 0.26 ± 0.05 V from that of the stack with no layer, for an unknown cause. So the zero of these shifts is unsure by about that much, and those from the blank were mostly more negative than the measured ones.", "threshold_shift_of_all_cells_V": {"mean": -0.323, "standard_error": 0.075, "cells": 103, "mean_from_the_stack_with_no_layer": -0.052}, "r2SCAN": {"vacuum_step_hafnia_less_silica_eV": -1.008, "slab_gap_eV": 0.784, "highest_filled_state_shares": {"Si": 0.0, "O": 0.95, "Hf": 0.04, "Al": 0.01, "Hg": 0.0}, "lowest_empty_state_shares": {"Si": 0.01, "O": 0.46, "Hf": 0.04, "Al": 0.01, "Hg": 0.49}, "threshold_shift_V": -0.925, "largest_force_left_eV_per_angstrom": 0.335, "dopants": {"Al": {"effective_coordination_number": 4.15, "oxygen_bond_angstrom": 1.784, "share_of_its_oxygens_on_Si": 0.36, "share_of_its_oxygens_on_Hf": 0.64}, "Hg": {"effective_coordination_number": 2.75, "oxygen_bond_angstrom": 2.169, "share_of_its_oxygens_on_Si": 0.2, "share_of_its_oxygens_on_Hf": 0.9}}, "Si_O_Si_bridges": 43, "oxygens_on_one_Si": 10, "O_O_bonds": 0}, "structure_from_the_learned_potentials": {"cell_angstrom": [10.5, 10.5, 29.0], "elements": "Si O O O O Si Si O O O Si O Si O O Si Si O Si Si O O O O O O O Si O O Si O O O O O O O Si O Si Si O O Si O Si O O O O Si O O O O Si O O O Si O O Si O O Si O O Si Si Si O Hf Hf O O O O O O O O Hf O Hf O O O O O Hf O Hf O Hf O O O O O Hf Hf O O Hf Hf O O O O O Hf Hf O O O O Hf Hf O O O O Hf Hf O O O O Hf Hf O O Hf Hf O Hf Hf O O O Hf O Al Al Al O O O O O Al Hg Hg Hg O O O Hg O O", "tags": "000001011011011100101010101100101100001101100101011011011110000110100100221222121111112221212121122121112212111222111122122112111222222112212211111111111111111111", "positions_angstrom": [[2.89, 8.423, 5.892], [7.888, 6.806, 6.24], [8.286, 2.009, 7.218], [9.665, 8.575, 5.744], [4.387, 8.602, 5.316], [5.02, 3.235, 16.726], [6.776, 9.222, 8.773], [4.159, 3.22, 10.021], [8.598, 0.885, 15.284], [8.072, 8.752, 7.909], [6.835, 9.857, 12.844], [0.114, 5.782, 10.494], [1.938, 3.24, 6.959], [7.515, 10.456, 9.59], [10.263, 4.187, 12.521], [9.08, 5.793, 10.006], [1.843, 8.073, 8.433], [3.144, 2.26, 6.479], [8.478, 7.476, 12.148], [1.388, 6.0, 6.434], [6.526, 2.076, 10.55], [4.971, 0.527, 5.726], [7.914, 0.415, 12.27], [1.742, 9.541, 5.534], [8.31, 4.576, 10.775], [8.966, 5.626, 8.428], [8.447, 7.195, 10.524], [8.646, 4.49, 12.383], [0.643, 9.047, 7.892], [0.4, 2.81, 6.654], [0.236, 1.271, 10.273], [2.182, 4.626, 6.196], [4.418, 8.132, 12.354], [5.103, 4.43, 15.638], [7.006, 9.18, 5.481], [5.868, 2.868, 6.171], [1.496, 6.551, 7.965], [10.315, 5.756, 6.136], [1.996, 9.357, 11.066], [5.793, 8.564, 9.942], [8.16, 8.385, 6.315], [7.8, 1.038, 10.778], [7.704, 3.449, 13.166], [10.125, 0.452, 6.264], [8.85, 5.644, 6.805], [1.545, 2.158, 10.617], [0.329, 9.528, 6.354], [1.867, 8.09, 10.031], [4.987, 1.571, 8.23], [9.276, 1.746, 10.813], [1.216, 6.352, 12.909], [9.874, 1.693, 7.236], [0.722, 10.309, 10.774], [5.572, 10.337, 11.943], [2.157, 7.042, 5.456], [7.168, 8.33, 12.453], [4.824, 9.131, 11.16], [2.204, 4.533, 11.173], [9.739, 8.305, 12.638], [5.635, 9.435, 7.646], [4.702, 1.822, 6.638], [6.578, 3.609, 8.532], [3.113, 8.473, 7.509], [0.872, 5.227, 11.838], [6.575, 9.887, 14.395], [1.97, 3.516, 8.544], [2.508, 3.365, 10.093], [10.328, 1.296, 8.72], [8.047, 4.34, 6.34], [5.539, 2.626, 9.369], [7.188, 3.207, 7.062], [5.518, 9.542, 6.033], [3.492, 2.102, 21.856], [10.492, 0.632, 23.249], [10.434, 0.202, 15.998], [6.988, 2.102, 21.86], [5.237, 4.589, 23.626], [5.243, 7.03, 23.677], [0.683, 8.675, 15.069], [5.244, 9.839, 23.622], [3.276, 7.314, 14.909], [8.66, 6.014, 20.002], [7.116, 7.552, 18.211], [3.482, 4.315, 19.52], [3.463, 9.903, 10.628], [6.732, 2.002, 19.285], [10.489, 4.63, 21.669], [10.486, 7.353, 21.864], [10.497, 9.881, 21.665], [3.667, 10.064, 14.912], [1.744, 9.836, 23.62], [3.255, 5.435, 15.731], [3.489, 4.63, 21.67], [3.558, 7.428, 19.28], [10.49, 2.104, 21.863], [6.757, 6.604, 19.783], [10.294, 1.706, 17.354], [3.49, 7.351, 21.866], [8.738, 4.589, 23.624], [8.605, 2.775, 19.922], [6.994, 7.349, 21.858], [2.954, 1.878, 14.57], [0.263, 9.348, 19.305], [0.997, 9.746, 17.437], [1.744, 1.778, 23.672], [3.493, 0.632, 23.247], [1.697, 7.897, 16.672], [8.736, 7.034, 23.684], [2.495, 3.73, 15.002], [8.841, 9.387, 16.833], [1.173, 1.083, 14.748], [3.496, 9.876, 21.665], [6.99, 5.883, 23.253], [8.738, 3.219, 22.151], [2.195, 5.915, 19.839], [4.475, 1.806, 16.034], [4.846, 0.811, 18.624], [1.812, 3.186, 20.023], [6.989, 0.634, 23.252], [8.74, 8.469, 22.148], [5.134, 3.124, 20.089], [1.738, 4.586, 23.625], [8.744, 9.842, 23.617], [5.277, 8.18, 20.097], [0.075, 5.899, 19.588], [1.739, 8.467, 22.148], [3.422, 8.868, 17.716], [3.188, 6.452, 17.481], [0.409, 7.403, 18.258], [5.238, 1.782, 23.679], [5.239, 3.222, 22.151], [5.243, 8.467, 22.15], [1.734, 7.028, 23.678], [6.991, 9.879, 21.668], [10.485, 5.882, 23.254], [4.513, 10.286, 16.838], [1.908, 8.536, 20.083], [1.741, 3.22, 22.149], [3.487, 5.881, 23.256], [6.426, 2.902, 17.485], [8.738, 1.782, 23.678], [6.991, 4.627, 21.67], [10.46, 2.504, 19.118], [0.037, 4.386, 18.418], [7.577, 10.071, 15.784], [0.702, 7.944, 13.457], [3.526, 8.655, 13.795], [1.252, 6.068, 15.898], [8.91, 8.804, 19.82], [7.568, 0.359, 18.872], [0.935, 0.746, 19.654], [3.746, 3.701, 17.639], [7.768, 9.185, 18.304], [8.48, 2.987, 15.635], [10.114, 4.872, 15.853], [5.748, 2.891, 13.007], [6.325, 9.715, 16.948], [1.991, 8.974, 12.67], [8.412, 6.028, 12.917], [3.01, 0.794, 19.5], [3.905, 2.166, 12.899], [4.925, 5.773, 19.438]]}, "structure_after_r2SCAN": {"cell_angstrom": [10.5, 10.5, 29.0], "elements": "Si O O O O Si Si O O O Si O Si O O Si Si O Si Si O O O O O O O Si O O Si O O O O O O O Si O Si Si O O Si O Si O O O O Si O O O O Si O O O Si O O Si O O Si O O Si Si Si O Hf Hf O O O O O O O O Hf O Hf O O O O O Hf O Hf O Hf O O O O O Hf Hf O O Hf Hf O O O O O Hf Hf O O O O Hf Hf O O O O Hf Hf O O O O Hf Hf O O Hf Hf O Hf Hf O O O Hf O Al Al Al O O O O O Al Hg Hg Hg O O O Hg O O", "tags": "000001011011011100101010101100101100001101100101011011011110000110100100221222121111112221212121122121112212111222111122122112111222222112212211111111111111111111", "positions_angstrom": [[2.89, 8.423, 5.892], [7.888, 6.806, 6.24], [8.286, 2.009, 7.218], [9.665, 8.575, 5.744], [4.387, 8.602, 5.316], [5.226, 3.088, 16.461], [6.776, 9.222, 8.773], [4.178, 3.233, 10.002], [8.874, 0.729, 15.044], [8.072, 8.752, 7.909], [6.814, 9.881, 12.878], [0.071, 5.779, 10.485], [1.938, 3.24, 6.959], [7.513, 10.458, 9.584], [10.339, 4.187, 12.528], [9.029, 5.771, 10.012], [1.843, 8.073, 8.433], [3.144, 2.26, 6.479], [8.463, 7.472, 12.164], [1.388, 6.0, 6.434], [6.533, 2.071, 10.545], [4.971, 0.527, 5.726], [7.869, 0.421, 12.245], [1.742, 9.541, 5.534], [8.312, 4.545, 10.845], [8.966, 5.626, 8.428], [8.347, 7.147, 10.557], [8.736, 4.514, 12.431], [0.643, 9.047, 7.892], [0.4, 2.81, 6.654], [0.253, 1.27, 10.262], [2.182, 4.626, 6.196], [4.423, 7.988, 12.225], [5.334, 4.247, 15.324], [7.006, 9.18, 5.481], [5.868, 2.868, 6.171], [1.496, 6.551, 7.965], [10.315, 5.756, 6.136], [2.023, 9.356, 11.006], [5.843, 8.528, 9.94], [8.16, 8.385, 6.315], [7.814, 1.042, 10.751], [7.852, 3.477, 13.326], [10.125, 0.452, 6.264], [8.85, 5.644, 6.805], [1.568, 2.15, 10.612], [0.329, 9.528, 6.354], [1.87, 8.062, 10.029], [4.987, 1.571, 8.23], [9.297, 1.731, 10.832], [1.304, 6.343, 12.816], [9.874, 1.693, 7.236], [0.75, 10.306, 10.742], [5.522, 10.244, 11.986], [2.157, 7.042, 5.456], [7.19, 8.329, 12.63], [4.833, 9.065, 11.112], [2.229, 4.538, 11.114], [9.765, 8.313, 12.52], [5.635, 9.435, 7.646], [4.702, 1.822, 6.638], [6.578, 3.609, 8.532], [3.113, 8.473, 7.509], [0.908, 5.221, 11.77], [6.592, 10.079, 14.439], [1.97, 3.516, 8.544], [2.534, 3.347, 10.065], [10.328, 1.296, 8.72], [8.047, 4.34, 6.34], [5.546, 2.625, 9.356], [7.188, 3.207, 7.062], [5.518, 9.542, 6.033], [3.706, 2.028, 21.578], [10.705, 0.558, 22.971], [10.691, 0.023, 15.726], [7.201, 2.028, 21.583], [5.45, 4.515, 23.348], [5.456, 6.956, 23.399], [0.771, 8.547, 14.92], [5.457, 9.765, 23.344], [3.372, 7.188, 14.79], [8.858, 5.869, 19.799], [7.407, 7.382, 17.977], [3.686, 4.279, 19.267], [3.498, 9.876, 10.573], [6.958, 1.895, 19.122], [10.702, 4.556, 21.391], [10.7, 7.279, 21.586], [10.71, 9.807, 21.387], [3.762, 9.954, 14.724], [1.958, 9.762, 23.342], [3.459, 5.27, 15.568], [3.703, 4.556, 21.393], [3.768, 7.37, 19.077], [10.703, 2.03, 21.585], [6.973, 6.485, 19.554], [10.482, 1.957, 16.922], [3.704, 7.277, 21.588], [8.951, 4.515, 23.347], [8.803, 2.724, 19.655], [7.208, 7.275, 21.58], [3.184, 1.617, 14.343], [0.428, 9.263, 19.036], [1.274, 9.671, 17.173], [1.958, 1.704, 23.395], [3.706, 0.558, 22.97], [1.851, 7.698, 16.473], [8.949, 6.96, 23.406], [2.722, 3.478, 14.903], [9.098, 9.366, 16.734], [1.331, 0.983, 14.463], [3.71, 9.802, 21.388], [7.204, 5.809, 22.975], [8.952, 3.145, 21.873], [2.387, 5.85, 19.649], [4.709, 1.648, 15.81], [5.037, 0.7, 18.346], [2.031, 3.076, 19.736], [7.202, 0.56, 22.974], [8.953, 8.395, 21.871], [5.336, 3.037, 19.794], [1.951, 4.512, 23.347], [8.957, 9.768, 23.339], [5.5, 8.118, 19.808], [0.262, 5.875, 19.441], [1.953, 8.393, 21.871], [3.633, 8.697, 17.436], [3.319, 6.274, 17.306], [0.586, 7.331, 18.03], [5.451, 1.708, 23.401], [5.452, 3.148, 21.873], [5.456, 8.393, 21.872], [1.947, 6.954, 23.401], [7.204, 9.805, 21.39], [10.699, 5.808, 22.976], [4.774, 10.118, 16.625], [2.098, 8.499, 19.796], [1.954, 3.146, 21.871], [3.7, 5.807, 22.978], [6.684, 2.801, 17.197], [8.951, 1.708, 23.4], [7.205, 4.553, 21.392], [10.662, 2.484, 18.929], [0.251, 4.355, 18.259], [7.796, 10.002, 15.696], [0.727, 7.901, 13.29], [3.552, 8.523, 13.656], [1.414, 5.736, 15.662], [9.099, 8.682, 19.613], [7.808, 0.286, 18.661], [1.043, 0.688, 19.238], [3.993, 3.648, 17.358], [7.946, 9.059, 18.161], [8.258, 2.762, 15.45], [11.057, 3.831, 15.907], [5.873, 2.911, 12.974], [6.577, 9.521, 16.854], [2.036, 8.948, 12.6], [8.475, 6.038, 12.962], [3.182, 0.708, 19.235], [4.051, 2.15, 12.699], [5.124, 5.7, 19.183]]}, "run_times": ["melt and quench of 2 cells with the learned potential PET-MAD, 64 runs (162 atoms): 2,296 to 6,358 s each on 4 vCPUs (AMD EPYC, Intel Xeon).", "r²SCAN relaxation, 126 runs (162 atoms): 115 to 1,462 s each on 16 vCPUs (AMD EPYC, Intel Xeon).", "HSE06 single point, 4 runs (162 atoms): 617 to 666 s each on 16 vCPUs (AMD EPYC)."]}